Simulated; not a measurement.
{"formula": "ZrRhIn2", "space_group": "Cmcm", "property": "Bader charges", "method": {"name": "r²SCAN, with Bader's analysis of the density", "program": "our DFT code", "known_error": "In our tests on over 100 crystals, our DFT code's and VASP's mean charges of an element differed by 0.01 e in the median, and by about 0.3 e at most, in perchlorates, where our DFT code's match a calculation with all the electrons."}, "notes": ["A Bader charge is not an oxidation state: in a salt it's usually smaller, and in an alloy it also counts how the atoms share the space.", "Our own script averages the atoms' charges, and gives any maximum of the density on a bond between two like atoms of a non-metal or metalloid to those atoms.", "Electrons between the atoms, as in an electride, count as an atom's unless the density has a maximum there."], "structure": {"cell": {"a": 3.618, "b": 10.498, "c": 8.456}, "sites": [["Zr", "4c", 0, 0.0633, 0.25], ["Rh", "4c", 0, 0.7511, 0.25], ["In", "8f", 0, 0.3639, 0.0477]], "relaxed_in": "r²SCAN", "starting_structure": "a calculated one from the Alexandria database"}, "values": {"mean_charges_e": {"Zr": 1.47, "Rh": -1.36, "In": -0.06}, "mean_basin_volumes_Å3": {"Zr": 16.2, "Rh": 21.4, "In": 21.3}}, "ground_state": {"method": "r²SCAN", "program": "our DFT code", "energy_above_hull_meV_per_atom": 76, "magnetic_order": "none"}, "run_times": {"this_property": ["Our DFT code, r²SCAN single point with Bader charges (8 atoms, 576 k-points): 35 s on 4 vCPUs (Intel Xeon)."]}}